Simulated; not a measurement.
{"material": "amorphous Y₀.₇La₀.₃O₁.₅ on GaN", "family": "amorphous insulators on GaN and silicon carbide", "design": {"channel": "GaN", "host": "Y", "guest": "La", "share": 0.3, "nitrogen": 0}, "what": "one cell of amorphous Y₀.₇La₀.₃O₁.₅", "formula": "La12Y28O60", "method": "Quenched from the melt with the learned potential PET-MAD, which also gave the vibrations, and relaxed with its cell in r²SCAN (our DFT code). The gap with vibrations is from one snapshot, so its difference from the gap at rest is noisy. A gap is at Γ. It passes over one filled level for every 20 anions, and up to as many empty ones that are spread over fewer than ten atoms. The optical permittivity is from r²SCAN in VASP.", "check_against_measurements": {"summary": "Barriers for holes were compared with 18 photoemission values from three groups, mostly of simple oxides on GaN. A change of insulator within one group's values was 0.63 eV off, against 1.03 eV for predicting no change, but among the metal oxides alone it was hardly better than predicting no change. Barriers for electrons failed the same check (1.6 eV off, no better than no change), and oxynitrides, the interface's own dipole and the other properties are unchecked.", "properties": {"barrier for holes": {"bar": "missed, with an error in a change of 0.63 eV, where 0.5 was allowed and predicting no change gives 1.03", "least_change_taken_as_resolved": "0.65 eV"}}, "failed": {"barrier for electrons": "an error in a change of 1.63 eV, against a bar of 0.50 and 1.60 for predicting no change"}}, "known_limit": "Against 12 measured cases on GaN and SiC, ten of this method's conduction edges were within about 0.8 eV, as often high as low. MgO's was about 3 eV too low, and that of an oxide of Al and Ti 1.5 eV too high. So a change in the barrier for electrons between insulators was no better than predicting none.", "caveats": ["By our own rule, a cell is partly crystallised if its cations' strongest Bragg peak is over half a perfect crystal's. Glassy ones have 0.15 to 0.4 of it, and some lie between.", "The hybrid's gaps of these glasses can miss those of real films by about 2 eV either way. Silica's is 9.9 eV against a measured 8.9 (Afanas'ev and Stesmans, 2000), and MgO's barriers on GaN are 2.3 eV for holes and 0.1 for electrons, against a measured 1.2 and 2.8 (Supardan and colleagues, 2019)."], "quench_ps": 14.1, "partly_crystallised": true, "density_g_cm3": 5.279, "optical_permittivity_zz": 3.894, "gap_ev": {"r2scan": 3.687, "hse06": 4.7, "dielectric_dependent_pbe0": 5.495, "dielectric_dependent_pbe0_with_vibrations": 5.305}, "cations": {"La": {"anions_around": 5.917, "median_bond_angstrom": 2.404}, "Y": {"anions_around": 6.036, "median_bond_angstrom": 2.29}}, "largest_force_left_ev_angstrom": 0.026, "structure_from_learned_potential": {"lattice_angstrom": [[11.728, 0.0, 0.0], [0.0, 11.728, 0.0], [0.0, 0.0, 11.728]], "sites_fractional": [["Y", 0.4809, 0.7781, 0.2561], ["Y", 0.2113, 0.6506, 0.9381], ["O", 0.6793, 0.5809, 0.6258], ["La", 0.6608, 0.9927, 0.745], ["La", 0.6163, 0.4488, 0.1318], ["O", 0.353, 0.8921, 0.5854], ["Y", 0.7657, 0.2641, 0.7039], ["La", 0.0639, 0.3399, 0.7288], ["O", 0.8916, 0.6606, 0.8108], ["O", 0.2476, 0.9938, 0.0678], ["Y", 0.3862, 0.0064, 0.4343], ["O", 0.3236, 0.8643, 0.3278], ["Y", 0.0418, 0.6541, 0.6963], ["La", 0.8355, 0.3029, 0.2462], ["O", 0.4161, 0.5558, 0.8108], ["O", 0.8369, 0.6822, 0.0549], ["O", 0.937, 0.1957, 0.6752], ["Y", 0.1024, 0.4, 0.0668], ["O", 0.2876, 0.3325, 0.7185], ["O", 0.7184, 0.2496, 0.0765], ["Y", 0.9761, 0.8371, 0.4602], ["Y", 0.4652, 0.7591, 0.7047], ["Y", 0.3695, 0.3869, 0.8927], ["O", 0.0159, 0.4821, 0.5861], ["O", 0.4821, 0.3489, 0.0405], ["O", 0.0741, 0.883, 0.6116], ["O", 0.147, 0.4973, 0.2276], ["O", 0.1303, 0.2862, 0.4027], ["Y", 0.1577, 0.121, 0.9564], ["O", 0.6165, 0.7263, 0.379], ["Y", 0.8715, 0.5239, 0.9395], ["O", 0.2674, 0.7106, 0.1139], ["La", 0.8313, 0.5108, 0.5081], ["O", 0.4974, 0.0591, 0.8325], ["La", 0.9817, 0.6381, 0.1958], ["Y", 0.1231, 0.1509, 0.2775], ["Y", 0.6918, 0.8873, 0.4479], ["Y", 0.316, 0.3, 0.4279], ["O", 0.5264, 0.6226, 0.1435], ["Y", 0.4073, 0.9633, 0.9768], ["O", 0.5513, 0.3352, 0.8011], ["O", 0.2244, 0.6951, 0.6573], ["Y", 0.1917, 0.8657, 0.1891], ["Y", 0.3702, 0.2296, 0.1444], ["La", 0.9038, 0.9728, 0.1913], ["Y", 0.097, 0.4728, 0.4073], ["O", 0.832, 0.9139, 0.5778], ["O", 0.9034, 0.6902, 0.5645], ["O", 0.4334, 0.6262, 0.5803], ["O", 0.3941, 0.634, 0.3408], ["O", 0.7418, 0.1508, 0.8531], ["O", 0.5165, 0.874, 0.0991], ["O", 0.6637, 0.4035, 0.3235], ["O", 0.0488, 0.5839, 0.0119], ["O", 0.4157, 0.1741, 0.5356], ["O", 0.8386, 0.8555, 0.3353], ["O", 0.1473, 0.5235, 0.7922], ["Y", 0.7689, 0.7463, 0.6881], ["La", 0.6521, 0.7401, 0.0137], ["O", 0.9614, 0.1684, 0.1738], ["O", 0.188, 0.2364, 0.1223], ["Y", 0.9393, 0.8086, 0.9424], ["O", 0.909, 0.3974, 0.0818], ["O", 0.4978, 0.1074, 0.0816], ["O", 0.732, 0.1258, 0.3086], ["O", 0.9206, 0.4789, 0.3333], ["Y", 0.6263, 0.0257, 0.1788], ["Y", 0.3628, 0.1611, 0.7316], ["O", 0.6819, 0.5282, 0.9555], ["O", 0.0879, 0.6956, 0.3772], ["O", 0.8212, 0.8854, 0.8155], ["O", 0.6085, 0.8458, 0.6165], ["O", 0.0222, 0.8253, 0.117], ["O", 0.5469, 0.9659, 0.3472], ["O", 0.2042, 0.0655, 0.7716], ["O", 0.3131, 0.1394, 0.3145], ["O", 0.2681, 0.474, 0.4865], ["O", 0.9823, 0.0471, 0.9328], ["La", 0.623, 0.2187, 0.4474], ["Y", 0.5828, 0.2108, 0.9428], ["O", 0.0643, 0.2816, 0.9202], ["O", 0.3994, 0.3713, 0.2738], ["O", 0.7479, 0.9279, 0.0801], ["O", 0.6135, 0.7221, 0.8183], ["Y", 0.2206, 0.8807, 0.7272], ["O", 0.0991, 0.783, 0.8471], ["Y", 0.2972, 0.5198, 0.666], ["La", 0.2711, 0.7245, 0.4655], ["Y", 0.8823, 0.2185, 0.9686], ["La", 0.957, 0.0088, 0.7185], ["O", 0.0758, 0.9709, 0.3141], ["O", 0.8641, 0.3738, 0.8228], ["O", 0.6762, 0.1217, 0.6037], ["O", 0.3586, 0.8282, 0.8498], ["La", 0.5496, 0.5603, 0.4424], ["O", 0.7232, 0.3495, 0.5468], ["O", 0.2702, 0.479, 0.0177], ["Y", 0.6, 0.5217, 0.789], ["Y", 0.3274, 0.5429, 0.1896], ["O", 0.3368, 0.2022, 0.9243]]}, "structure_after_r2scan": {"lattice_angstrom": [[12.178, -0.381, -0.0], [-0.381, 11.667, 0.04], [-0.0, 0.04, 11.338]], "sites_fractional": [["Y", 0.4854, 0.8059, 0.2519], ["Y", 0.2134, 0.6566, 0.9368], ["O", 0.6709, 0.5844, 0.61], ["La", 0.6627, 0.9912, 0.7665], ["La", 0.6236, 0.476, 0.1338], ["O", 0.3567, 0.8887, 0.5814], ["Y", 0.8017, 0.239, 0.689], ["La", 0.0783, 0.3237, 0.7185], ["O", 0.8867, 0.6354, 0.7989], ["O", 0.2478, 0.9948, 0.0738], ["Y", 0.3862, 0.0146, 0.4329], ["O", 0.3256, 0.8747, 0.3184], ["Y", 0.0387, 0.6344, 0.6902], ["La", 0.8317, 0.2954, 0.2466], ["O", 0.418, 0.5562, 0.8033], ["O", 0.8175, 0.6467, 0.0561], ["O", 0.9569, 0.1663, 0.6679], ["Y", 0.1008, 0.3965, 0.0554], ["O", 0.2832, 0.3291, 0.673], ["O", 0.7191, 0.2247, 0.0883], ["Y", 0.9775, 0.8439, 0.4549], ["Y", 0.4696, 0.7541, 0.7139], ["Y", 0.3655, 0.3962, 0.9026], ["O", 0.002, 0.4674, 0.5874], ["O", 0.4804, 0.3679, 0.0478], ["O", 0.0822, 0.8933, 0.6038], ["O", 0.1324, 0.4873, 0.2283], ["O", 0.1283, 0.2767, 0.4288], ["Y", 0.1624, 0.1167, 0.9592], ["O", 0.6129, 0.7676, 0.3823], ["Y", 0.8596, 0.4958, 0.929], ["O", 0.2515, 0.7073, 0.1183], ["La", 0.8213, 0.509, 0.5032], ["O", 0.5027, 0.0707, 0.8354], ["La", 0.9853, 0.6221, 0.1956], ["Y", 0.1214, 0.153, 0.2859], ["Y", 0.699, 0.9314, 0.4589], ["Y", 0.3092, 0.305, 0.4512], ["O", 0.5606, 0.648, 0.1488], ["Y", 0.4024, 0.9756, 0.977], ["O", 0.5063, 0.3274, 0.7898], ["O", 0.2129, 0.6892, 0.6472], ["Y", 0.1811, 0.8606, 0.1969], ["Y", 0.3667, 0.236, 0.1524], ["La", 0.9101, 0.9694, 0.177], ["Y", 0.0856, 0.4509, 0.4134], ["O", 0.838, 0.9079, 0.5959], ["O", 0.9079, 0.6871, 0.5581], ["O", 0.4301, 0.634, 0.5747], ["O", 0.4001, 0.6513, 0.3274], ["O", 0.7409, 0.1594, 0.8521], ["O", 0.5208, 0.8914, 0.0821], ["O", 0.6689, 0.4202, 0.3314], ["O", 0.0401, 0.5861, 0.9997], ["O", 0.426, 0.1816, 0.5378], ["O", 0.8378, 0.8886, 0.3469], ["O", 0.1555, 0.5103, 0.7916], ["Y", 0.7684, 0.7426, 0.6867], ["La", 0.6664, 0.7696, 0.0133], ["O", 0.9614, 0.1699, 0.1845], ["O", 0.1886, 0.2423, 0.1265], ["Y", 0.946, 0.7645, 0.9405], ["O", 0.9148, 0.3823, 0.0728], ["O", 0.4938, 0.1275, 0.0833], ["O", 0.726, 0.137, 0.3305], ["O", 0.9192, 0.4707, 0.334], ["Y", 0.6318, 0.0572, 0.1735], ["Y", 0.3782, 0.176, 0.7351], ["O", 0.6804, 0.4455, 0.9274], ["O", 0.0913, 0.7203, 0.3555], ["O", 0.8155, 0.8574, 0.8432], ["O", 0.6154, 0.8502, 0.6324], ["O", 0.0132, 0.8135, 0.1153], ["O", 0.5416, 0.9921, 0.3461], ["O", 0.2226, 0.0569, 0.7818], ["O", 0.303, 0.1496, 0.3277], ["O", 0.2529, 0.493, 0.4701], ["O", 0.9826, 0.0449, 0.9448], ["La", 0.6128, 0.2295, 0.4584], ["Y", 0.5881, 0.2383, 0.9423], ["O", 0.0733, 0.2702, 0.9155], ["O", 0.3877, 0.381, 0.2875], ["O", 0.742, 0.9463, 0.0871], ["O", 0.6155, 0.6988, 0.8231], ["Y", 0.2266, 0.8777, 0.719], ["O", 0.0961, 0.7762, 0.8366], ["Y", 0.2944, 0.5235, 0.6595], ["La", 0.271, 0.7258, 0.4555], ["Y", 0.8908, 0.2074, 0.9682], ["La", 0.9686, 0.9845, 0.7321], ["O", 0.074, 0.9721, 0.3101], ["O", 0.8917, 0.3501, 0.8158], ["O", 0.6842, 0.1011, 0.5956], ["O", 0.3529, 0.8199, 0.8523], ["La", 0.5525, 0.5912, 0.4304], ["O", 0.7225, 0.3478, 0.5716], ["O", 0.2656, 0.488, 0.0225], ["Y", 0.5919, 0.5077, 0.7729], ["Y", 0.3074, 0.5389, 0.2063], ["O", 0.3295, 0.213, 0.9294]]}, "run_times": ["r²SCAN and HSE06 on the channel's crystal in our DFT code (4 atoms): 11 s on 16 vCPUs (Intel Xeon).", "melt, quench and vibrations of the glass with PET-MAD, 6 runs (100 atoms): 832 to 2,597 s each on 4 vCPUs (AMD EPYC, Intel Xeon).", "r²SCAN relaxation of the glass in our DFT code, 6 runs (100 atoms): 227 to 1,230 s each on 16 vCPUs (AMD EPYC, Intel Xeon).", "levels of the glass in our DFT code, once with HSE06 and twice with dielectric-dependent PBE0, 6 runs (100 atoms): 257 to 432 s each on 16 vCPUs (AMD EPYC, Intel Xeon).", "melt and quench of the insulator on the channel with PET-MAD, 10 runs (277 atoms): 677 to 1,670 s each on 16 vCPUs (AMD EPYC, Intel Xeon).", "r²SCAN relaxation of the stack in our DFT code, 10 runs (367 atoms): 341 to 1,315 s each on 16 vCPUs (Intel Xeon)."]}